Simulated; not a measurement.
{"formula": "Ag3AuSeS", "space_group": "I2_13", "property": "point defect", "of": {"defect": "S vacancy"}, "method": {"name": "DD-RSH-CAM supercell at one k-point, with the atoms held where r²SCAN left them after a search in PBEsol, and corrected for its size", "program": "VASP 6.6.1, with our DFT code for the band gap and the permittivities, and pydefect 0.10.1 for the correction", "known_error": "Seven anion vacancies' levels were 0.2 eV from measured ones on average."}, "notes": ["Only the nearest neighbours are listed, so longer bonds may be left out.", "The remaining notes are on the crystal's structure and ground state.", "r²SCAN puts Cu's and Ag's filled d levels too high, so such a compound's gap is typically 0.6 to 1.1 eV too narrow, and can close."], "caution": "Some of these results are doubtful; see the notes after them.", "values": {"host_band_gap_eV": 1.04, "stable_charges": [0], "further_charges_may_be_stable": true, "transition_levels": []}, "structure": {"cell": {"a": 9.905}, "sites": [["Ag", "12b", 0.3694, 0, 0.25], ["Ag", "12b", 0.8633, 0, 0.25], ["Au", "8a", 0.1245, 0.1245, 0.1245], ["Se", "8a", 0.4808, 0.4808, 0.4808], ["S", "8a", 0.2622, 0.2622, 0.2622]], "relaxed_in": "r²SCAN", "starting_structure": "a calculated one from the Materials Project"}, "ground_state": {"method": "r²SCAN", "program": "our DFT code", "energy_above_hull_meV_per_atom": 5, "magnetic_order": "none"}, "notes_on_the_results": {"notes": ["Those differ slightly, which adds to the error of any difference between the runs, and can by itself fail a check.", "Charges from +2 to 0 were calculated, in a supercell of 48 atoms whose images lie 9.9 Å apart. There, at one mean-value k-point, away from Γ, VASP relaxed six defect structures with PBEsol, and then, with r²SCAN, the best at each charge that the defect held. A relaxation stops, often at its first step in the second functional, once it is predicted to gain under 4 meV more in the first or 8 meV in the second, and that gain is counted. One that runs out of steps may have up to 50 meV left. The size correction (after Kumagai and Oba) uses a static permittivity of 21, from our DFT code's perturbation theory with r²SCAN. That functional gives this crystal a direct gap of only 0.49 eV, so the permittivity is a rough one, from a coarse k-mesh that avoids the points of high symmetry.", "VASP then ran DD-RSH-CAM on one of the defect's structures and on the perfect cell, with the atoms held. Those are the states that were stable in r²SCAN or might become so, and the hybrid hasn't tested any other charge. The valence-band top is the perfect cell's highest level, moved by r²SCAN's step from its k-point to the true top, and the gap of 1.0 eV is DD-RSH-CAM's by our DFT code. These values leave out spin–orbit coupling, which widens the ground state's gap by 0.02 eV. DD-RSH-CAM's share of exact exchange falls from 100% at short range to 8% at long range, which is the inverse of the crystal's electronic permittivity, and is half way between at 0.4 Å. Where a band edge is made of d levels whose shell isn't full, DD-RSH-CAM's gap can be far too wide: by 1 to 3 eV in the monoxides from MnO to NiO (Liu et al., 2020, J. Phys.: Condens. Matter 32, 015502). In our tests it is 0.7 eV too wide in TiO₂, whose shell is empty, and in LiCoO₂, whose cobalt has no moment, it is 6.5 eV where HSE06 gives 4.2.", "The defect is neutral at every Fermi level, with no level found in the gap. No positive state was found to be stable in the gap. No negative state was found to be stable in the gap.", "Counting from the valence-band top, the study from r²SCAN's energies, in HSE06's gap of 1.0 eV, has no level in the gap.", "At a charge of 0, one Ag atom nearby moves 1.0 Å towards the site, and then has 2 Au at 2.75 to 2.99 Å, 2 Se at 2.75 to 3.27 Å and 4 Ag at 2.83 to 2.94 Å, while 2 other Ag atoms move 1.0 Å towards the site.", "No run was made at a negative charge, since the search stops where PBEsol shows no level of the defect's own for more electrons, so such a state isn't ruled out."]}, "run_times": {"this_property": ["Our DFT code, r²SCAN DFPT permittivity and Born charges with their ground state (24 atoms, 5×5×5 k-mesh, further k-points of its own for the field's response): 10 min on 16 vCPUs (Intel Xeon).", "Our DFT code, RPA@r²SCAN dielectric matrix at one q-point with its ground state (24 atoms, 1 k-point, 2,027 empty bands, 150 eV screening cutoff): 39 s on 16 vCPUs (AMD EPYC).", "Our DFT code, DD-RSH-CAM single point (24 atoms, 32 k-points): 5.3 min on 16 vCPUs (Intel Xeon).", "Our DFT code, DD-RSH-CAM's screened stand-in single point with band energies (24 atoms, 32 k-points, bands at 1 k-point): 3.5 min on 32 vCPUs (Intel Xeon).", "Our DFT code, HSE06 single point with band energies (24 atoms, 32 k-points, bands at 1 k-point): 2.5 min on 32 vCPUs (Intel Xeon).", "Our DFT code, r²SCAN single point with band energies (24 atoms, 32 k-points, bands at 4 k-points): 40 s on 4 vCPUs (Intel Xeon).", "Our DFT code, r²SCAN DFPT permittivity and Born charges with their ground state (24 atoms, 3×3×3 k-mesh): 20 min on 16 vCPUs (Intel Xeon).", "Our DFT code, r²SCAN DFPT Γ-point phonons with their ground state (24 atoms, 3×3×3 k-mesh): 68 min on 16 vCPUs (AMD EPYC).", "pydefect, finite-size charge corrections, 4 runs: 2 s each on 4 vCPUs, summing to 8 s.", "Its runs, timed or not, include those on the perfect crystal, and the semilocal search for the defect's structures."]}}